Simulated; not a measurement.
{"formula": "MgRuB2", "space_group": "Pnma", "property": "plasma frequency and Fermi velocity", "method": {"name": "r²SCAN", "program": "The DFT code and BoltzTraP2 26.3.1", "known_error": "In our tests on 28 metals, its plasma frequencies missed the measured ones by 13% in the median and were mostly too high, most of all in the magnets Fe and FeSn, at 1.7 and 2.6 times the measured."}, "notes": ["BoltzTraP2 interpolated the bands from 210 irreducible k-points. The sums over the Fermi surface are at 300 K, without spin–orbit coupling. The plasma frequency is Drude's, unscreened. All electrons are taken to have one mean free path λ, which isn't calculated. Correlations that make electrons heavier are left out."], "values": {"plasma_frequency_eV": 2.37, "rms_fermi_velocity_1e5_m_per_s": 3.17, "resistivity_times_mean_free_path_1e-16_ohm_m2": 30.4, "lowest_plasma_frequency_eV": 1.55, "highest_plasma_frequency_eV": 3.09, "resistivity_times_mean_free_path_along_best_axis_1e-16_ohm_m2": 19.8, "resistivity_times_mean_free_path_along_worst_axis_1e-16_ohm_m2": 58.2}, "structure": {"cell": {"a": 5.584, "b": 5.037, "c": 6.187}, "sites": [["Mg", "4c", 0.0016, 0.25, 0.1562], ["Ru", "4c", 0.1747, 0.25, 0.6858], ["B", "8d", 0.1421, 0.5772, 0.4731]], "relaxed_in": "r²SCAN", "starting_structure": "a calculated one, made by putting other elements into a structure from the Materials Project or the Crystallography Open Database and relaxing it with the learned potential PET-OMat"}, "ground_state": {"method": "r²SCAN", "program": "dft", "energy_above_hull_meV_per_atom": 69, "magnetic_order": "none"}, "notes_on_the_results": {"notes": ["The plasma frequency is 3.09 eV along c, 2.19 along b and 1.55 along a, with a root mean square of 2.37. On their own k-mesh, these sums have 0.23 states per eV and atom at the Fermi level.", "The resistivity times λ is 19.8 × 10⁻¹⁶ Ω m² along c, 32.3 along b and 58.2 along a, with a harmonic mean of 30.4."]}, "run_times": {"this_property": ["r²SCAN single point with band energies, 3 runs (16 atoms, 280 k-points): from 9 s (bands at 84 k-points) to 15 s (bands at 320 k-points) on 16 vCPUs (AMD EPYC), summing to 37 s.", "BoltzTraP2, band interpolation and Boltzmann transport, 2 runs (16 atoms, 8 bands): 3 s (210 irreducible k-points) and 4 s (84 irreducible k-points) on 4 vCPUs.", "Together these used 10 vCPU-minutes."]}}